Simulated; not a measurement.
{"material": "amorphous Zr₆₈P₁₈Cu₁₄", "nominal_atomic_percent": {"Cu": 14.0, "P": 18.0, "Zr": 68.0}, "how_its_cells_were_made": "The learned potential PET-MAD-S 1.6 cooled 6 melts of about 100 atoms (starting temperature 2300 to 2600 K) at 25 to 29 K/ps, with its pressure corrected to DFT's, to 45% of their starting temperature, and then to 300 K in a few ps. VASP, in r²SCAN at one k-point, without spin, then relaxed each glass's atoms and volume at 0 K. So fast a quench leaves more disorder than a real glass has, and the composition may really crystallise or unmix.", "cell": "Number 1 of 6. One cell's values scatter about the glass's.", "atoms_in_the_cell": {"Cu": 14, "P": 18, "Zr": 68}, "structure": {"method": "A learned potential's quench, relaxed in r²SCAN by VASP.", "cubic_cell_side_angstrom": 12.508, "positions_angstrom": {"Cu": [[2.32, 9.73, 9.12], [7.55, 4.71, 12.27], [3.0, 7.4, 1.68], [9.41, 1.49, 11.41], [12.3, 7.85, 5.41], [0.75, 9.45, 7.02], [2.7, 0.04, 0.93], [11.58, 5.06, 1.57], [10.63, 9.56, 4.57], [5.07, 9.14, 1.85], [12.23, 6.63, 12.16], [4.92, 6.83, 3.12], [11.52, 0.46, 10.56], [11.46, 11.18, 6.34]], "P": [[12.29, 9.11, 12.4], [8.68, 8.32, 5.13], [3.77, 1.61, 6.14], [0.63, 3.4, 2.24], [7.76, 12.23, 3.96], [2.41, 5.19, 5.75], [0.51, 0.33, 4.85], [9.25, 8.3, 9.95], [3.75, 10.39, 3.89], [2.49, 3.36, 10.94], [11.93, 6.82, 7.73], [10.02, 3.67, 7.11], [2.45, 11.95, 9.71], [11.15, 0.1, 0.28], [7.09, 12.37, 7.74], [5.21, 2.05, 2.73], [6.1, 12.15, 12.47], [5.9, 9.5, 7.04]], "Zr": [[7.57, 4.15, 6.23], [10.63, 3.36, 4.47], [1.48, 2.78, 4.83], [5.72, 2.12, 7.86], [3.05, 0.41, 3.83], [10.91, 2.86, 9.53], [10.2, 10.6, 11.07], [6.87, 2.16, 0.45], [2.27, 10.05, 1.66], [11.65, 1.4, 6.83], [10.35, 9.01, 7.55], [9.66, 12.36, 8.54], [7.67, 2.26, 3.5], [5.79, 5.16, 8.45], [8.8, 4.78, 2.21], [8.36, 10.73, 6.11], [2.61, 7.84, 4.43], [11.17, 10.39, 1.81], [8.04, 3.35, 9.45], [12.09, 8.32, 9.86], [5.94, 8.95, 4.48], [10.39, 0.0, 4.09], [7.63, 7.48, 7.47], [10.05, 6.13, 5.9], [1.11, 1.68, 9.32], [8.59, 1.5, 6.32], [5.59, 4.57, 1.71], [7.23, 7.17, 1.49], [4.71, 6.72, 6.24], [5.51, 12.07, 5.54], [0.06, 4.41, 7.07], [7.55, 10.1, 9.13], [0.5, 5.05, 10.03], [2.03, 7.09, 7.77], [0.25, 2.45, 12.15], [2.85, 5.06, 3.11], [3.46, 5.81, 10.14], [2.97, 3.66, 7.92], [8.59, 12.28, 1.19], [0.78, 10.33, 4.36], [3.15, 2.59, 1.29], [8.28, 9.84, 2.91], [7.25, 9.63, 12.31], [2.03, 12.44, 7.0], [0.39, 7.79, 2.22], [10.23, 4.67, 11.75], [3.36, 9.76, 6.45], [12.49, 11.17, 8.86], [7.22, 6.18, 4.33], [7.21, 6.71, 10.69], [1.83, 5.18, 0.36], [7.12, 0.37, 10.31], [5.22, 3.65, 10.91], [4.78, 7.26, 12.36], [4.19, 10.52, 11.57], [4.88, 8.39, 9.31], [10.18, 7.23, 3.11], [9.88, 5.81, 8.98], [5.55, 11.88, 2.37], [10.18, 2.39, 1.4], [2.1, 8.1, 11.42], [9.87, 7.76, 0.0], [0.35, 0.69, 2.28], [4.74, 11.53, 8.59], [3.95, 0.99, 11.19], [0.18, 5.47, 4.06], [0.91, 11.42, 11.77], [4.76, 3.64, 4.87]]}}, "density": {"method": "The volume that VASP's r²SCAN gave after the learned potential's quench.", "known_error": "Against 31 measured amorphous metals it was 3% high on average, and its root-mean-square error in a change was 9%.", "g_per_cm3": 6.49}, "resistivity": {"method": "Calculated by the Kubo–Greenwood formula, in r²SCAN without spin, by our plane-wave PAW DFT code, at 500 eV on a shifted 3×3×3 mesh. The formula's delta function is broadened to a half-width of 0.1 eV at 1/e of its height. The conductivity is averaged over the axes. The structure is VASP's relaxed one, with no thermal motion, so the temperature enters only by the Fermi function. Spin–orbit coupling, localisation beyond the cell, and a real sample's impurities, voids and surfaces are left out.", "known_error": "It narrowly missed our bar on 93 measured amorphous metals with under 40% of Mn, Fe and Co. It was about 10% low on average, and the root-mean-square error of the logarithm was 26% (32% among films), against 53% for one constant. By a split made afterwards, the 71 that are based on transition metals give 21% against 28%, with 83% of clearly different pairs in the right order, where our bar is 85%. All ten that measure over 300 µΩ cm came out at 0.4 to 0.7 of that. Only one of the 93 held nitrogen, and none was a boride or phosphide of an early transition metal.", "at_300_k_microohm_cm": 176.0, "at_other_broadenings_microohm_cm": {"0.05 eV": 184.0, "0.2 eV": 178.0, "0.4 eV": 175.0}, "notes_on_the_results": {"cautions": ["Among the checked alloys that were calculated at 100 to 200 µΩ cm, one constant did as well as this method (22%), so a small difference from another such alloy may not be real."]}}, "density_of_states": {"method": "Our sums over the same levels, in r²SCAN without spin, by our plane-wave PAW DFT code, each broadened by exp(−x²/s²) with s = 0.15 eV, and counting both spins.", "known_error": "It wasn't checked against measurements. A measured Sommerfeld coefficient is larger than the bare one, by the electrons' coupling to vibrations and spins.", "at_the_fermi_level_per_ev_and_atom": 0.82}, "run_times": ["r²SCAN ground state and Kubo–Greenwood sums in our DFT code (100 atoms): 334 s on 16 vCPUs (AMD EPYC)."]}